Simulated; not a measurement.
{"formula": "K2MnI2Cl2", "space_group": "C2/m", "property": "altermagnetism and spin splitting", "method": {"name": "r²SCAN+U+rVV10 (U = 1.7 eV on Mn)", "program": "dft", "known_error": "Its classing of a given order agreed with a second analysis for all 137 antiferromagnets in our tests, so it is as sure as the calculated order and structure."}, "notes": ["The values leave out spin–orbit coupling.", "The remaining notes are on the crystal's structure and ground state.", "In our tests on five chlorides and bromides, the gap in r²SCAN with a U was up to 1.5 eV too narrow.", "With spin–orbit coupling a gap in r²SCAN+U+rVV10 is usually too narrow, so it needn't be nearer the real one than the gap without.", "r²SCAN+U+rVV10 can choose the wrong magnetic order, or give one to a crystal that really has none."], "values": {"is_altermagnet": false, "largest_spin_moment_within_a_sphere_μB": 4.37}, "structure": {"cell": {"a": 14.713, "b": 4.412, "c": 8.191, "beta": 120.56}, "sites": [["K", "4i", 0.1647, 0, 0.6955], ["Mn", "2a", 0, 0, 0], ["I", "4i", 0.4552, 0, 0.7086], ["Cl", "4i", 0.1809, 0, 0.0884]], "relaxed_in": "r²SCAN+U+rVV10 (U = 1.7 eV on Mn)", "starting_structure": "a calculated one from the Alexandria database"}, "ground_state": {"method": "r²SCAN+U+rVV10", "program": "dft", "energy_above_hull_meV_per_atom": 42, "magnetic_order": "antiferromagnetic"}, "notes_on_the_results": {"notes": ["In the calculated order, spins are opposed in all of the Mn–Mn pairs at 4.41 Å. The real crystal's pattern can be another.", "It isn't an altermagnet, since a translation takes one spin's atoms to the other's, which makes the two spins' bands the same at every k-point. None of the orders that were searched is one."]}}